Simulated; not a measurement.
{"formula": "NiO2", "space_group": "P-3m1", "property": "point defect", "of": {"defect": "Ni vacancy"}, "method": {"name": "r²SCAN+rVV10 supercell at one k-point, searched from several starting structures in PBEsol, corrected for its size, and set against HSE06's band edges", "program": "VASP 6.6.1, with our DFT code for the band edges and the permittivity, and pydefect 0.10.1 for the correction"}, "notes": ["Charges from +2 to −4 were calculated, in a supercell of 72 atoms whose images lie 9.6 Å apart. There, at one mean-value k-point, away from Γ, VASP relaxed 60 defect structures with PBEsol, and then, with r²SCAN+rVV10, the best at each charge that the defect held. A relaxation stops, often at its first step in the second functional, once it is predicted to gain under 4 meV more in the first or 8 meV in the second, and that gain is counted. One that runs out of steps may have up to 50 meV left. The size correction (after Kumagai and Oba) uses a static permittivity of 4.5 to 17.9 by axis.", "The remaining notes are on the crystal's structure and ground state.", "The gap in r²SCAN+rVV10 is typically 20 to 30% too narrow, by our tests."], "caution": "Some of these results are doubtful; see the notes after them.", "structure": {"cell": {"a": 2.772, "c": 4.335}, "sites": [["Ni", "1a", 0, 0, 0], ["O", "2d", "1/3", "2/3", 0.2168]], "relaxed_in": "r²SCAN+rVV10", "starting_structure": "a guess, made by putting other elements into another crystal's structure, and relaxing or resizing it with learned potentials"}, "values": {"host_band_gap_eV": 2.48, "stable_charges": [1, 0, -1, -2], "further_charges_may_be_stable": true, "transition_levels": [{"charges": "+1/0", "above_valence_band_eV": 1.37, "below_conduction_band_eV": 1.11}, {"charges": "0/-1", "above_valence_band_eV": 1.72, "below_conduction_band_eV": 0.76}, {"charges": "-1/-2", "above_valence_band_eV": 2.18, "below_conduction_band_eV": 0.3}], "formation_energy_with_fermi_level_at_valence_band_top_eV": {"+1": 3.28, "0": 4.65, "-1": 6.37, "-2": 8.55}, "formation_energy_with_fermi_level_in_mid_gap_eV": 4.52, "growth_for_these_energies": {"chemical_potentials_from_elements_at_0_K_eV": {"Ni": -2.81}, "in_equilibrium_with": ["the phases into which the crystal would decompose, in its place", "solid Ni₂O₃ (structure by analogy)"]}, "unpaired_electrons": {"+1": 5, "0": 4, "-1": 3, "-2": 2}, "capture_of_a_carrier": {"charge_before": 0, "captures": "hole", "zero_phonon_line_eV": 1.37, "relaxation_energy_eV": 0.17, "mean_phonon_energy_meV": 52, "huang_rhys_factor": 3.2, "classical_barrier_to_nonradiative_capture_eV": 2.17, "emission_peak_if_radiative_eV": 1.2, "emission_width_at_300_K_eV": 0.25}}, "ground_state": {"method": "r²SCAN+rVV10", "program": "our DFT code", "energy_above_hull_meV_per_atom": 19, "magnetic_order": "none"}, "notes_on_the_results": {"notes": ["Aligned by the mean electrostatic potential, HSE06's valence-band top lies 0.80 eV below r²SCAN+rVV10's, and its conduction-band bottom 0.49 eV above r²SCAN+rVV10's, whose gap is 1.19 eV with the supercell's settings. Unless it is said below, a deep level stays put while those edges move, so its depth changes by that edge's shift.", "It isn't clear whether one of its orbitals shifts with a band edge from r²SCAN to HSE06, which leaves its level (−2/−4) unsettled.", "At a charge of −4, its 6 nearest O (at first 1.86 Å away) move about 0.15 Å outwards. At a charge of −2, with two unpaired electrons and 65% of the atoms' spin on six O, its 6 nearest O (at first 1.86 Å away) move about 0.15 Å outwards. At a charge of −1, with three unpaired electrons and 77% of the atoms' spin on six O, its 6 nearest O (at first 1.86 Å away) move about 0.1 Å outwards. At a charge of 0, with four unpaired electrons and 84% of the atoms' spin on six O, its 6 nearest O (at first 1.86 Å away) move about 0.1 Å outwards. At a charge of +1, with five unpaired electrons and 88% of the atoms' spin on six O, its 6 nearest O (at first 1.86 Å away) move about 0.05 Å outwards.", "By these energies the crystal can't form from O₂ at 1000 K and 1 bar (−1.10 eV for O), so, of the growths that its competing phases allow, the one that needs the least of that gas is taken, whether or not it is the best. These energies put the crystal 8 meV per atom above its competing phases of other formulas, which is within the functional's error, so it is taken as level with them, which narrows the chemical potentials' range or fixes them.", "At a charge of 0 the defect can capture a hole from the valence-band top, which frees 1.37 eV. The atoms then move, by 0.7 amu^½ Å in mass-weighted distance, and give 0.17 eV to phonons, so the emission peaks at 1.20 eV. Of that relaxation, 0.04 eV is the correction for the cell's size, mostly for the ions' polarisation beyond it. The motion and its forces are only those within the cell. By the forces that set off that motion, the phonons' mean energy is 52 meV, and so the Huang–Rhys factor is 3.2. That makes the band 0.22 eV wide at half its height in the cold, and 0.25 eV at 300 K. The two states' parabolas cross 2.2 eV up, which is the classical barrier to capture without light. Any error in HSE06's gap passes into these energies. Stiff modes rule the phonons' mean energy, so the Huang–Rhys factor is a lower bound. In our tests in GaN, this method's emission peaks were 0.15 to 0.9 eV too low.", "At a charge of −2 or above, the vacancy's holes can bond the anions around it in many ways. So further starting structures brought those anions together, or moved one towards the empty site. The most promising new structures, if any, were also relaxed in r²SCAN+rVV10, and count where it finds them clearly lower. A still lower one isn't ruled out. This method has missed carriers that trap themselves on low-spin Co in its oxides, so it may miss one on Ni here, and a level near a band edge may in truth be deeper.", "The energy at a charge of −4 turns on whether one of its orbitals shifts with a band edge from r²SCAN to HSE06, so neither that nor its levels are settled. The charge −3 misses being stable by 0.37 eV. But its electron is taken to move with the conduction-band bottom from r²SCAN to HSE06, which adds 0.49 eV, while those at −4 aren't, in much the same structure. So it may be stable, and its energy and levels aren't settled. Whether a charge more negative than −2 is stable isn't known, since that turns on an energy that this method can't give.", "These numbers aren't settled, and are only for information. With the Fermi level at the valence-band top, the formation energy came out at 5.20 eV at a charge of +2, 11.20 eV at −3 and 13.11 eV at −4. Counted from the valence-band top, the runs put the level (−2/−4) at 2.28 eV.", "The level (−1/−2) lies inside r²SCAN's own conduction band, and would leave the gap if it moved with that edge to HSE06's. Each charge's spin was chosen at a k-point that splits degenerate levels, and in PBEsol unless another came close there, so a higher one may be the true one. The host's Ni may turn high-spin beside a defect, which wasn't sought, so lower states may have been missed. In such a compound of Ni, HSE06's gap may be too wide as well as too narrow, and the levels' depths err with it. The edges' error also passes into the formation energies of charged states, and of those with a shallow or localised carrier.", "The remaining notes are on the crystal's structure and ground state.", "The crystal's relaxation began in space group C2/m with 3 atoms in the primitive cell, and ended within 0.03 Å of the higher symmetry of space group P-3m1."], "on_the_method": {"known_error": "This sort of defect wasn't checked systematically, but donors' levels deeper than 0.1 eV were 0.4 eV from measured ones on average, and anion vacancies' 0.6 eV; formation energies were 0.5 eV off for Schottky and Frenkel pairs, nearly all in halides, and a like calculation of neutral oxygen vacancies was 0.8 eV off."}}, "run_times": {"this_property": ["Our DFT code, r²SCAN single point, 2 runs (3 atoms): 4 s (288 k-points) and 8 s (1,296 k-points) on 4 vCPUs (AMD EPYC).", "Our DFT code, r²SCAN single point with band energies, 4 runs (3 atoms): from 4 s (288 k-points, bands at 54 k-points) to 8 s (288 k-points, bands at 518 k-points) on 4 vCPUs (AMD EPYC), summing to 23 s.", "Our DFT code, HSE06 single point with band energies (3 atoms, 600 k-points, bands at 7 k-points): 34 s on 16 vCPUs (AMD EPYC).", "Our DFT code, r²SCAN DFPT Γ-point phonons, permittivity and Born charges with their ground state (3 atoms, 726 k-points, 864-point k-mesh for the field's response in a reduced basis, 2,048-point k-mesh for the sum of the electric susceptibility): 57 s on 16 vCPUs (AMD EPYC).", "pydefect, finite-size charge corrections, 55 runs: 2 to 4 s each on 4 vCPUs (AMD EPYC), summing to 2.3 min.", "Its runs, timed or not, include those on the perfect crystal, and any on an element, but not those behind its hull of competing phases."]}}